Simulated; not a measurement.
{"formula": "MgCO3", "space_group": "R-3c", "property": "relaxed structure and ground state", "method": {"name": "PBEsol", "program": "dft", "in_general": "The crystal is relaxed with density functional theory in a plane-wave PAW code, using PBEsol, a GGA functional, with spin. DFT starts from a learned potential's guess (PET-MAD or PET-OMat) where that lies near the starting structure, and from the starting structure too where the guess goes far. A few collinear magnetic orders are tried wherever a moment survives, and the relaxation keeps the starting symmetry unless such an order lowers it. All this is at 0 K, for perfectly ordered crystals, without zero-point energy, spin–orbit coupling, a Hubbard U or long-range dispersion forces."}, "values": {"volume_Å3_per_atom": 9.31, "density_g_per_cm3": 3.01, "formation_energy_eV_per_atom": -2.117, "band_gap_eV": 5.02, "least_direct_gap_eV": 5.65, "magnetic_order": "none"}, "structure": {"cell": {"a": 4.649, "c": 14.932}, "sites": [["Mg", "6b", 0, 0, 0], ["C", "6a", 0, 0, 0.25], ["O", "18e", 0.2772, 0, 0.25]], "relaxed_in": "PBEsol", "starting_structure": "a measured one from the Crystallography Open Database", "before_relaxation": {"space_group": "R-3c", "cell": {"a": 4.635, "c": 15.019}, "sites": [["Mg", "6b", 0, 0, 0], ["C", "6a", 0, 0, 0.25], ["O", "18e", 0.2778, 0, 0.25]]}}, "measured": ["Measured at 297 K: a = 4.635 Å and c = 15.019 Å (Markgraf and Reeder, American Mineralogist 70, 590, 1985; COD 9000971). The relaxed volume is the same. In the measured cell, the relaxed fractional coordinates put every atom within 0.01 Å of its measured place."], "notes_on_the_results": {"notes": ["Relaxed MgCO₃: space group R-3c, 10 atoms in the primitive cell, 9.31 Å³ per atom, 3.01 g/cm³", "Neighbours: Mg has 6 O at 2.10 Å [MgO₆ octahedron]. C has 3 O at 1.29 Å. O has 1 C at 1.29 Å and 2 Mg at 2.10 Å. The shortest Mg–Mg distance is 3.66 Å.", "Formation energy: −2.117 eV per atom, from hcp Mg (space group P6_3/mmc), graphite (space group P6_3/mmc) and O₂ molecules.", "Magnetism: no moments survive from a start with parallel spins.", "Band gap (PBEsol): 5.02 eV, indirect, from a point near k = (0.31, 0.31, 0) to a point near k = (0, 0, 1.03). The least direct gap is 5.65 eV, at a point near k = (0.02, 0.02, 0.67). Here k is in the reciprocal axes of the conventional cell."]}, "run_times": {"this_calculation": ["PBEsol single point, 2 runs (10 atoms): 6 s (448 k-points) and 10 s (100 k-points, spin-polarised) on 4 vCPUs (Intel Xeon).", "PBEsol relaxation (10 atoms, 100 k-points, 5 steps): 6 s on 4 vCPUs (Intel Xeon).", "PBEsol single point with band energies, 3 runs (10 atoms, 100 k-points): from 2 s (bands at 11 k-points) to 6 s (bands at 29 k-points) on 4 vCPUs (Intel Xeon), summing to 13 s.", "Together these used 2.3 vCPU-minutes."]}}